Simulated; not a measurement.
{"series": "Binding of CH₂N₅⁻, to give M(I) with 2 × 5-aminotetrazolate, at a net charge of −1", "what_changes": "the element M", "about": "These values are gathered from the members' own records, and the series may have further members that aren't given here. A pair of members is compared in the methods that have both. The methods disagree on it if two put it in opposite orders, each by more than any stated margin, and it's otherwise too close to tell if one is within that margin. Signs are counted likewise. A percentage is null where the mean size is within the margin. Agreement between methods doesn't show that they're right.", "quantities": [{"quantity": "log₁₀ K of binding, with 12 outer waters", "methods_and_checks": ["Single points in def2-TZVPD and SMD water, with any CCSD(T) in a local approximation (DLPNO) and near its basis limit, on B3LYP-D4's structures and vibrations of the lowest forms that a learned potential proposed, at 25 °C. Any CCSD(T) has ωB97M-V's outer waters. All methods share their arrangements, which scatter by about 6 kJ/mol a solute, so small differences between members may be chance. Against 553 binding constants that were measured, or follow from measured constants, ωB97M-V's values with 12 outer waters were 2.5 powers of ten off on average (50% of their mean size), with a mean error of +1.8. The other methods' average misses were: PBE0-D3(BJ) 3.3, r²SCAN-D4 2.9, CCSD(T) 2.5 (on 131). Between like-charged cases that differ only in the ion or the ligand, the 2741 changes were off by 67% of their measured mean size, and 92% of the 1754 of a power of ten or more had the right sign. Within one oxidation state, the 2708 changes were off by 67% of their measured mean size, and 92% of the 1736 of a power of ten or more had the right sign. The check of ωB97M-V, whose marks were 2 powers of ten, 50% and 85%, was missed."], "members": [{"member": "Cu", "note": "[Cu(CH₂N₅)(H₂O)] + CH₂N₅⁻ ⇌ [Cu(CH₂N₅)₂]⁻ + H₂O.", "ωB97M-V": 7.0, "PBE0-D3(BJ)": 6.7, "r²SCAN-D4": 7.0, "CCSD(T)": 7.5}, {"member": "Ag", "note": "[Ag(CH₂N₅)(H₂O)] + CH₂N₅⁻ ⇌ [Ag(CH₂N₅)₂]⁻ + H₂O.", "ωB97M-V": 5.1, "PBE0-D3(BJ)": 4.5, "r²SCAN-D4": 5.3, "CCSD(T)": 5.7}, {"member": "Au", "note": "[Au(CH₂N₅)(H₂O)] + CH₂N₅⁻ ⇌ [Au(CH₂N₅)₂]⁻ + H₂O.", "ωB97M-V": 7.9, "PBE0-D3(BJ)": 6.7, "r²SCAN-D4": 6.3, "CCSD(T)": 8.8}], "agreement": {"margin": 0.5, "all methods": {"on_each_member's_sign": {"agree": 3, "disagree": 0}, "on_each_pair's_order": {"agree": 2, "disagree": 1}}, "PBE0-D3(BJ) against ωB97M-V": {"on_each_member's_sign": {"agree": 3, "disagree": 0}, "on_each_pair's_order": {"agree": 2, "disagree": 0, "too_close_to_tell": 1}, "mean_difference": -0.7, "mean_absolute_difference_as_percent_of_the_mean_size": 10.5, "mean_absolute_difference_in_changes_between_members_as_percent_of_their_mean_size": 32.1}, "r²SCAN-D4 against ωB97M-V": {"on_each_member's_sign": {"agree": 3, "disagree": 0}, "on_each_pair's_order": {"agree": 2, "disagree": 1}, "mean_difference": -0.467, "mean_absolute_difference_as_percent_of_the_mean_size": 9.0, "mean_absolute_difference_in_changes_between_members_as_percent_of_their_mean_size": 64.3}, "CCSD(T) against ωB97M-V": {"on_each_member's_sign": {"agree": 3, "disagree": 0}, "on_each_pair's_order": {"agree": 3, "disagree": 0}, "mean_difference": 0.667, "mean_absolute_difference_as_percent_of_the_mean_size": 10.0, "mean_absolute_difference_in_changes_between_members_as_percent_of_their_mean_size": 14.3}}}, {"quantity": "log₁₀ K of binding, with no outer waters", "methods_and_checks": ["Single points in def2-TZVPD and SMD water, with any CCSD(T) in a local approximation (DLPNO) and near its basis limit, on B3LYP-D4's structures and vibrations of the lowest forms that a learned potential proposed, at 25 °C. Each species' form was chosen by ωB97M-V, allowing for outer waters, and so needn't be its lowest without them, or in another method. Against 553 binding constants that were measured, or follow from measured constants, ωB97M-V's values with no outer waters were 9.3 powers of ten off on average (185% of their mean size), with a mean error of +9.3. The other methods' average misses were: PBE0-D3(BJ) 10.0, r²SCAN-D4 10.1, LC-ωPBE-D3(BJ) 10.4, CCSD(T) 9.1 (on 188). Between like-charged cases that differ only in the ion or the ligand, the 2741 changes were off by 121% of their measured mean size, and 93% of the 1754 of a power of ten or more had the right sign. Within one oxidation state, the 2708 changes were off by 120% of their measured mean size, and 93% of the 1736 of a power of ten or more had the right sign. The check of ωB97M-V, whose marks were 2 powers of ten, 50% and 85%, was missed."]}, {"quantity": "the product's shortest bond from the centre to that ligand, in Å", "methods_and_checks": ["B3LYP-D4 in C-PCM water, with no outer waters. Each species' form was chosen by ωB97M-V, allowing for outer waters, and so needn't be its lowest without them, or in another method."], "members": [{"member": "Cu", "note": "In [Cu(CH₂N₅)₂]⁻.", "B3LYP-D4": 1.882}, {"member": "Ag", "note": "In [Ag(CH₂N₅)₂]⁻.", "B3LYP-D4": 2.084}, {"member": "Au", "note": "In [Au(CH₂N₅)₂]⁻.", "B3LYP-D4": 2.023}]}]}